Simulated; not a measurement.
{"material": "A free film of polar orthorhombic (Pca2₁) HfO2 with (111) faces, 5 layers of cations thick, at its crystal's own lattice, with 6 × (H2O taken up) on each face of the cell", "series": ["A free film of polar orthorhombic (Pca2₁) HfO2 with (111) faces, 5 layers of cations thick, at its crystal's own lattice, with both faces ended alike. What changes is the ending.", "A free film of HfO2 with faces that come from the fluorite cube's {111}, 5 layers of cations thick, at its crystal's own lattice, with 6 × (H2O taken up) on each face of the cell. What changes is the phase and its face.", "A free film of polar orthorhombic (Pca2₁) HfO2 with (111) faces, 5 layers of cations thick, at its crystal's own lattice, with n × (H2O taken up) on each face of the cell. What changes is the number n.", "A free film of a compound in the phase polar orthorhombic (Pca2₁) with (111) faces, 5 layers of cations thick, at its crystal's own lattice, with 6 × (H2O taken up) on each face of the cell. What changes is the compound."], "method": "Plane-wave PAW DFT in VASP 6.6.1, with static nuclei and a 600 eV cutoff, on a neutral periodic film of Hf20O52H24 with 14 Å of vacuum and a dipole correction. It was cut from the crystal's r²SCAN+rVV10 structure (indexed on a cell of 5.225, 5.015 and 5.038 Å at 90.0°, 90.0° and 90.0°), with a face of 7.108 × 7.242 Å at 60.8°. Energies are on a 1×2 k-mesh that is shifted off Γ. Levels are on a 2×2 one with Γ, which can miss a band's edge, and so are HSE06's energies, as differences from r²SCAN+rVV10's. One-shot HSE06 is HSE06's energy and levels on r²SCAN+rVV10's orbitals, without self-consistency. There is no vibrational energy, substrate or electrode. The learned potential PET-MAD, with an electrostatic term of ours, relaxed 4652 arrangements of a face on 4 cuts of the crystal, with the inside held, and then 96 whole films. It also relaxed 1 start made from the forms that like films take at another thickness or strain, in a smaller cell or in a like compound. This film comes from such a start. With steps from PET-MAD, r²SCAN+rVV10 relaxed 5 structures, and this is the lowest that keeps the phase. The others ended +0.06, +0.13, +0.17 and +0.27 eV from it. No larger cell was searched, and no other phase unless this film or a like one fell into it. Every atom was free, with no symmetry. The other functionals' values are single points on that structure and on its crystal's. By our own marks, a film keeps its phase if at most a twentieth of its middle layers' bonds break, as few are new, and as vectors they lie within 0.35 Å of the crystal's on average. A bond that moves by over 1.2 Å counts as broken.", "known_errors": ["r²SCAN+rVV10's adsorption energies of water, with no vibrations, against 10 heats measured on oxides' powders: 39% off on average (our mark is 25%), and 10 are too large in size; the changes between them are 59% off (mark 50%), and 26 of 33 go the right way. This missed our marks.", "r²SCAN+rVV10's adsorption energies of water and ammonia, with no vibrations, against 6 from thermal desorption off single faces of TiO2 and MgO: 24% off on average (our mark is 25%), and 5 are too large in size; the changes between them are 40% off (mark 50%), and 6 of 6 go the right way. This met our marks.", "r²SCAN+rVV10's surface energies with water, against 7 measured on powders: 62% off on average (our mark is 25%), and 0 are too large in size; the changes between them are 92% off (mark 50%), and 13 of 17 go the right way. This missed our marks.", "The crystals' ionisation energies in HSE06, one-shot or self-consistent, against 9 from photoemission on oxides and GaN: 7% off on average (our mark is 10%), and 3 are too large in size; the changes between them are 71% off (mark 50%), and 24 of 27 go the right way. This missed our marks.", "A search with twice the effort, from another seed, found a lower form, by over 0.02 J/m², in 3 of 34 films with an ending or moved ions that keep their phase. The largest gain was 0.09 J/m², or 8% of their mean surface energy.", "The records give the forms so found, but a film with no such start may have missed as much.", "With hydrogen on the faces, the levels depend on which of several nearly tied arrangements is lowest. In 33 of our first 94 watered films with several forms, those within 0.1 eV of each other differed by over 0.5 eV in the vacuum's step, and by up to 1.9 eV, or 30% of an ionisation energy.", "In PBEsol, Quantum ESPRESSO's energies for each area differ from VASP's by 1.1% on average, in 82 of our bare films.", "On average over the 348 of our bare HfO2 films that had both, one-shot HSE06 differs from self-consistent HSE06 by 0.3% in the energy for each area, +0.05 eV (+0.6%) in the ionisation energy and +0.13 eV (+2.5%) in the gap.", "Another code, our DFT code, with its own PAW files, puts the polar, antipolar and tetragonal crystals' r²SCAN+rVV10 energies over the monoclinic's within 2.1 meV per cation of VASP's, and within 3.5%."], "doubts": ["Some of these results are doubtful; see the notes after them."], "thickness_at_the_crystal's_density_nm": 1.47, "r²SCAN+rVV10_phase": "Of the 53 bonds that its middle has as cut, it has broken 0, and it has made 0 new. As vectors they lie 0.12 Å from the crystal's. The coordination there is 6.6. So it keeps its phase.", "energies": {"about": "The film's energy over that of its crystal and the gases, for the area of its two faces, so it's their mean. The cell takes up 12 H2O, as free molecules at 0 K.", "excess_energy_J_per_m2": {"r²SCAN+rVV10": -0.684, "r²SCAN": -0.644, "PBEsol": -0.759, "LDA": -1.322, "one-shot HSE06": -0.427}, "the_compound's_usual_phase": "monoclinic (P2₁/c)", "the_film's_energy_over_that_phase's_crystal_and_the_gases_meV_per_cation": {"r²SCAN+rVV10": -147.0, "r²SCAN": -118.8, "PBEsol": -152.7, "LDA": -322.1, "one-shot HSE06": -48.0}, "its_own_crystal's_part_of_that_meV_per_cation": {"r²SCAN+rVV10": 44.8, "r²SCAN": 61.7, "PBEsol": 60.0, "LDA": 48.6, "one-shot HSE06": 71.9}, "coverage": "13.36 × (H2O taken up) per nm²", "energy_of_the_change_from_the_bare_film_eV": {"for": "each (H2O taken up)", "r²SCAN+rVV10": -1.143, "r²SCAN": -1.002, "PBEsol": -1.019, "LDA": -1.398, "one-shot HSE06": -0.834, "methods_agree_on_the_sign": "yes"}}, "r²SCAN+rVV10_stress": {"about": "The film's stress beyond its crystal's, as the mean of its two faces. It's positive where a face would shrink, and x is along the cell's first axis.", "excess_stress_N_per_m": {"xx": -0.87, "yy": -0.38, "xy": -0.56}}, "r²SCAN+rVV10_polarisation": {"the_crystal's_bound_charge_by_formal_charges": "0.91 e on each face of the cell (33 μC/cm²), positive on the bottom", "cations'_mean_shift_against_the_anions_along_x_y_and_the_normal_A": {"in_the_crystal": [0.204, -0.114, -0.168], "in_the_film's_middle": [0.195, -0.094, -0.059]}, "about_that_shift": "The film's is the crystal's, plus the mean change in each middle cation's offset from the centre of the 8 anions that are its nearest in the unstrained crystal. ", "that_shift_in_the_middle_along_the_crystal's_as_percent_of_it": 73}, "levels_eV": {"the_top's_vacuum_over_the_bottom's": {"r²SCAN+rVV10": 2.67, "r²SCAN": 2.67, "PBEsol": 2.46, "LDA": 2.49}, "about_the_edges": "Against the vacuum beside each face. The film's own edges are its last filled and first empty levels, wherever in the film they lie. The crystal's edges are those of the bulk, placed by the mean potential at the middle layers' cations, so they leave out surface states and confinement.", "the_film's_own_edges": {"r²SCAN+rVV10": {"top": {"ionisation_energy": 6.65, "electron_affinity": 3.53}, "bottom": {"ionisation_energy": 3.98, "electron_affinity": 0.86}, "gap": 3.12}, "one-shot HSE06": {"top": {"ionisation_energy": 7.41, "electron_affinity": 3.46}, "bottom": {"ionisation_energy": 4.74, "electron_affinity": 0.79}, "gap": 3.95}}, "the_crystal's_edges": {"r²SCAN+rVV10": {"top": {"ionisation_energy": 7.52, "electron_affinity": 2.54}, "bottom": {"ionisation_energy": 4.85, "electron_affinity": -0.13}, "gap": 4.98}, "one-shot HSE06": {"top": {"ionisation_energy": 8.27, "electron_affinity": 2.04}, "bottom": {"ionisation_energy": 5.6, "electron_affinity": -0.63}, "gap": 6.23}}, "change_in_the_crystal's_ionisation_energy_from_the_bare_film_as_the_faces'_mean": {"r²SCAN+rVV10": -1.21, "one-shot HSE06": -1.21, "methods_agree_on_the_sign": "yes"}}, "r²SCAN+rVV10_structure": {"about": "Coordinations are Hoppe's effective ones, with their weighted bond lengths. An anion's charge is Bader's, with its hydrogens'. A face's anions are those down to 1.2 Å under its outer layer of cations.", "space_group_within_0.05_A": "P1", "its_cut_leaves_two_like_faces": false, "the_crystal": {"coordination": 6.8, "bond_A": 2.131, "bader_charge_e": 2.67, "anions": ["4 O on 3 cations at 2.10 Å, -1.32 e", "4 O on 4 cations at 2.17 Å, -1.34 e"]}, "layers_of_cations_from_the_top": {"coordination": [6.6, 6.6, 6.6, 6.5, 6.5], "bond_A": [2.129, 2.121, 2.122, 2.122, 2.119], "bader_charge_e": [2.67, 2.66, 2.67, 2.66, 2.67]}, "spacings_between_them_A": [2.94, 2.96, 2.962, 2.966], "their_changes_from_the_crystal's_percent": [0.0, 0.7, 0.8, 0.9], "each_face's_anions_and_any_foreign_ones_inside": {"top": ["1 O on 2 cations at 2.01 Å, -1.29 e", "4 O on 3 cations at 2.11 Å, -1.32 e", "2 O on 4 cations at 2.17 Å, -1.33 e", "1 OH on 1 cation at 2.14 Å, -0.67 e", "1 OH on 2 cations at 2.17 Å, -0.69 e", "3 OH2 on 0 cations, +0.00 e", "2 OH2 on 1 cation at 2.21 Å, +0.00 e"], "bottom": ["4 O on 3 cations at 2.10 Å, -1.32 e", "2 O on 4 cations at 2.18 Å, -1.34 e", "2 OH on 1 cation at 2.16 Å, -0.69 e", "1 OH on 2 cations at 2.15 Å, -0.69 e", "1 OH on 3 cations at 2.29 Å, -0.70 e", "2 OH2 on 0 cations, -0.02 e", "2 OH2 on 1 cation at 2.39 Å, -0.02 e"]}, "cell_A": [[7.108, 0.0, 0.0], [3.538, 6.319, 0.0], [0.0, 0.0, 34.7]], "fractional_positions": {"H": "0.6773 0.4853 0.7989; 0.5611 0.1002 0.7872; 0.4440 0.8673 0.7758; 0.5667 0.2659 0.7606; 0.5540 0.5410 0.7597; 0.8826 0.0195 0.7568; 0.1250 0.9802 0.7561; 0.3337 0.0681 0.7486; 0.8127 0.5793 0.7477; 0.2771 0.5966 0.7361; 0.8160 0.7641 0.7204; 0.3231 0.3228 0.7184; 0.7397 0.9174 0.2725; 0.0983 0.0489 0.2725; 0.8429 0.5108 0.2660; 0.6011 0.4514 0.2655; 0.0543 0.5303 0.2624; 0.4996 0.8083 0.2599; 0.2803 0.6059 0.2551; 0.7627 0.2245 0.2480; 0.4651 0.1867 0.2418; 0.2497 0.1901 0.2403; 0.0511 0.8925 0.2342; 0.0628 0.0425 0.2011", "O": "0.6510 0.1621 0.7805; 0.6329 0.5862 0.7781; 0.3330 0.0161 0.7746; 0.0198 0.9546 0.7419; 0.4216 0.4876 0.7292; 0.8941 0.6067 0.7274; 0.2625 0.2420 0.7056; 0.7269 0.9607 0.6950; 0.3164 0.8561 0.6875; 0.7979 0.3166 0.6861; 0.1373 0.6401 0.6697; 0.6722 0.6735 0.6518; 0.1300 0.1786 0.6422; 0.5048 0.2665 0.6411; 0.9259 0.9529 0.6193; 0.4026 0.6380 0.6091; 0.9850 0.5372 0.6052; 0.4700 0.9878 0.6025; 0.8040 0.3316 0.5845; 0.3300 0.3537 0.5664; 0.7873 0.8653 0.5583; 0.1759 0.9482 0.5559; 0.5876 0.6357 0.5324; 0.0587 0.3258 0.5235; 0.6461 0.2247 0.5201; 0.1304 0.6756 0.5192; 0.4627 0.0183 0.4999; 0.9897 0.0372 0.4809; 0.4443 0.5503 0.4725; 0.8365 0.6357 0.4709; 0.2466 0.3216 0.4475; 0.7177 0.0118 0.4386; 0.3031 0.9127 0.4346; 0.7913 0.3609 0.4337; 0.1224 0.7039 0.4150; 0.6486 0.7244 0.3961; 0.1039 0.2382 0.3870; 0.5010 0.3209 0.3858; 0.9024 0.0004 0.3611; 0.3683 0.7120 0.3536; 0.9612 0.6037 0.3494; 0.4501 0.0481 0.3481; 0.7751 0.3984 0.3311; 0.3107 0.4119 0.3139; 0.1305 0.0269 0.2999; 0.7659 0.9171 0.2998; 0.5717 0.6831 0.2760; 0.0017 0.4258 0.2682; 0.6310 0.3010 0.2636; 0.1307 0.7004 0.2610; 0.4014 0.0989 0.2348; 0.9888 0.0435 0.2242", "Hf": "0.9855 0.9890 0.6774; 0.9865 0.4643 0.6706; 0.4759 0.5347 0.6703; 0.4691 0.0093 0.6646; 0.6621 0.6681 0.5889; 0.6473 0.1639 0.5886; 0.1421 0.2132 0.5839; 0.1266 0.7063 0.5827; 0.3211 0.3564 0.5046; 0.3074 0.8477 0.5023; 0.8009 0.9002 0.4999; 0.7880 0.3882 0.4960; 0.9776 0.0400 0.4181; 0.9670 0.5348 0.4177; 0.4589 0.5868 0.4144; 0.4468 0.0769 0.4112; 0.6356 0.7283 0.3345; 0.6265 0.2225 0.3317; 0.1207 0.2830 0.3301; 0.1160 0.7511 0.3233"}}, "notes_on_the_results": {"doubts": ["By formal charges, the crystal's polarisation and any moved ions leave over 11 μC/cm² on each face. So its energy and stress include those of the field and the changed polarisation throughout it, and aren't its faces' own.", "Some of its molecules are on no cation, and can turn at little cost, so its levels and the vacuum's step are those of just one of many nearly tied arrangements."]}, "run_times": ["a crystal's r²SCAN+rVV10 relaxation in VASP, with steps from PET-MAD (12 atoms): 430 s on 8 vCPUs (AMD EPYC).", "a search of the faces with the learned potential PET-MAD, 8 runs (60 to 96 atoms): 342 to 2,693 s each on 16 vCPUs (AMD EPYC, Intel Xeon).", "a film's r²SCAN+rVV10 relaxation in VASP, with steps from PET-MAD, 3 runs (60 atoms): 754 to 815 s each on 16 vCPUs (AMD EPYC).", "a film's r²SCAN+rVV10 relaxation in VASP, with steps from PET-MAD, 7 runs (96 atoms): 426 to 2,207 s each on 32 vCPUs (AMD EPYC, Intel Xeon).", "relaxations with the learned potential PET-MAD, 4 runs (60 to 96 atoms): 60 to 102 s each on 8 vCPUs (AMD EPYC, Intel Xeon).", "a film's single points in VASP, in r²SCAN+rVV10, r²SCAN, PBEsol and the LDA, with Bader's charges by critic2 (96 atoms): 1,702 s on 32 vCPUs (AMD EPYC).", "a film's one-shot HSE06 single point in VASP, after one in r²SCAN+rVV10 (96 atoms): 1,126 s on 32 vCPUs (Intel Xeon).", "a crystal's single points in VASP, in r²SCAN+rVV10, r²SCAN, PBEsol and the LDA, with Bader's charges by critic2, 2 runs (12 atoms): 207 to 257 s each on 8 vCPUs (AMD EPYC).", "a crystal's one-shot HSE06 single point in VASP, after one in r²SCAN+rVV10, 3 runs (12 atoms): 124 to 188 s each on 8 vCPUs (AMD EPYC).", "a crystal's r²SCAN+rVV10 relaxation in VASP, with steps from PET-MAD (12 atoms): 473 s on 16 vCPUs (AMD EPYC).", "a crystal's single points in VASP, in r²SCAN+rVV10, r²SCAN, PBEsol and the LDA, with Bader's charges by critic2 (12 atoms): 176 s on 16 vCPUs (AMD EPYC).", "a film's single points in VASP, in r²SCAN+rVV10, r²SCAN, PBEsol and the LDA, with Bader's charges by critic2 (60 atoms): 958 s on 16 vCPUs (Intel Xeon).", "a film's one-shot HSE06 single point in VASP, after one in r²SCAN+rVV10 (60 atoms): 1,053 s on 16 vCPUs (AMD EPYC).", "a molecule's r²SCAN+rVV10 relaxation in VASP, and its single points in the other functionals (3 atoms): 457 s on 16 vCPUs (AMD EPYC)."]}